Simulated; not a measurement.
{"formula": "SrPtIn2", "space_group": "Cmcm", "property": "vacancy", "of": {"defect": "Pt vacancy", "charge": 0}, "method": {"name": "r²SCAN supercell, relaxed in a fixed cell", "program": "dft", "known_error": "In 25 pure metals the vacancy's energy was 0.3 eV from the measured one on average and up to 1.1 eV off; no alloy or metallic compound was checked, and of magnetic compounds only two oxides, whose O vacancies were 0.3 and 0.9 eV too high."}, "notes": ["It is in a supercell of 48 atoms that repeats every 11.0 Å.", "In the compound the chemical potential of Pt is at most its element's, and wherever it is lower, the vacancy costs less by as much.", "The values leave out spin–orbit coupling."], "values": {"formation_energy_with_its_atom_put_in_its_element_eV": 2.2, "the_same_with_no_atom_moved_eV": 2.26, "element_as": "fcc Pt (space group Fm-3m)", "change_of_net_moment_muB": 0.0}, "structure": {"cell": {"a": 4.492, "b": 11.007, "c": 7.953}, "sites": [["Sr", "4c", 0, 0.0606, 0.25], ["Pt", "4c", 0, 0.7796, 0.25], ["In", "8f", 0, 0.3469, 0.0542]], "relaxed_in": "r²SCAN", "starting_structure": "a calculated one from the Materials Project"}, "ground_state": {"method": "r²SCAN", "program": "dft", "energy_above_hull_meV_per_atom": 0, "magnetic_order": "none"}, "notes_on_the_results": {"notes": ["Relaxing moves the nearest atoms: 6 In by 0.01 Å outwards on average; 3 Sr by 0.02 to 0.16 Å inwards.", "A learned potential (PET-OMat) gave DFT its first guess, and found no other low minimum by pushing the atoms around this vacancy."]}, "run_times": {"this_property": ["The learned potential PET-OMat, relaxations of a supercell with a vacancy (47 atoms, 1 defect position): 33 s on 16 vCPUs (AMD EPYC).", "r²SCAN relaxation in a fixed cell, 2 runs (16 k-points, 4 steps): 32 s (47 atoms) and 39 s (48 atoms) on 16 vCPUs (AMD EPYC).", "r²SCAN single point, 5 runs: from 21 s (47 atoms, 16 k-points) to 1.9 min (47 atoms, 144 k-points) on 16 vCPUs (AMD EPYC), summing to 4.2 min.", "r²SCAN single point (8 atoms, 96 k-points): 10 s on 4 vCPUs (AMD EPYC).", "Together these used 96 vCPU-minutes.", "Its runs, timed or not, include those on the perfect crystal, but not any shared ones behind its element's energy."]}}